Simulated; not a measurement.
{"formula": "HfZrO4", "space_group": "P2_1", "property": "surface energy and band edges", "of": {"face": "(0 0 1)", "terminations": ["O, with O at 0.51 Å and Hf at 1.04 Å beneath it as cut", "O, with O at 0.52 Å and Zr at 1.06 Å beneath it as cut"]}, "method": {"name": "r²SCAN on a slab, with HSE06 for the band edges that are marked so", "program": "dft", "known_error": "In our tests on ten faces, ionisation energies were on average 0.4 eV off in HSE06 and 0.8 in r²SCAN, and up to 1.1 and 1.7 too low (MgO), and seven faces' affinities 0.3 and 0.4 eV off on average, and up to 0.9 and 1.2; the surface energy is untested."}, "notes": ["The band edges are the crystal's own, and leave out the face's states in the gap, which either side may hold.", "The cut breaks 11.7 Hf–O (2.14 to 2.25 Å) and 11.7 Zr–O (2.16 to 2.26 Å) bonds per nm², for the two new faces together.", "The slab's two sides differ, so its energy and stress are their means, and any pair of numbers is in the order of the terminations.", "The slab is bare and stoichiometric. A learned potential (PET-OMat) chose its cut and starting positions, from which r²SCAN relaxed it, with its middle held. A reconstruction may have been missed.", "The values leave out spin–orbit coupling.", "The remaining notes are on the crystal's structure and ground state.", "The gap in r²SCAN is typically 20 to 30% too narrow, by our tests."], "values": {"mean_surface_energy_J_per_m2": 1.63, "ionisation_energy_eV": [7.94, 7.8], "electron_affinity_eV": [3.36, 3.21], "ionisation_energy_hse06_eV": [8.7, 8.56], "electron_affinity_hse06_eV": [2.99, 2.85], "filled_surface_states_above_valence_top_eV": 0.39, "empty_surface_states_below_conduction_bottom_eV": 0.35, "mean_tensile_surface_stress_averaged_over_directions_N_per_m": 1.8, "outer_atoms_move_out_from_slab_middle_A": [{"O": -0.15}, {"O": -0.16}]}, "structure": {"cell": {"a": 5.051, "b": 5.078, "c": 5.267, "beta": 90.03}, "sites": [["Hf", "2a", 0.2324, 0, 0.032], ["Zr", "2a", 0.2341, 0.5011, 0.4687], ["O", "2a", 0.0367, 0.2498, 0.7327], ["O", "2a", 0.0386, 0.7501, 0.7709], ["O", "2a", 0.428, 0.1387, 0.3662], ["O", "2a", 0.4338, 0.6433, 0.133]], "relaxed_in": "r²SCAN", "starting_structure": "an ordered model of a disordered alloy, made by putting other elements into a structure from the Materials Project or the Crystallography Open Database and relaxing it with the learned potential PET-OMat", "slab": {"atoms": 36, "thickness_A": 15.8, "surface_cell": {"a": 5.05, "b": 5.08, "gamma": 90.0}}}, "ground_state": {"method": "r²SCAN", "program": "dft", "energy_above_hull_meV_per_atom": 19, "magnetic_order": "none"}, "run_times": {"this_property": ["The learned potential PET-OMat, first guess at the structure, which DFT may not use (12 atoms): 8 s on 4 vCPUs (Intel Xeon).", "The learned potential PET-OMat, screening and relaxations of candidate slabs, 4 runs (at most 128 atoms): from 60 s (1 face) to 7.0 min (12 faces) on 16 vCPUs, summing to 12 min.", "r²SCAN relaxation in a fixed cell, 6 runs (cell with vacuum): from 14 s (24 atoms, 16 k-points, 5 steps) to 1.8 min (96 atoms, 8 k-points, 8 steps) on 16 vCPUs, summing to 5.2 min.", "r²SCAN single point, 6 runs (cell with vacuum): from 17 s (60 atoms, 6 k-points) to 50 s (96 atoms, 8 k-points) on 16 vCPUs, summing to 3.1 min.", "r²SCAN single point, 7 runs: from 13 s (12 atoms, 80 k-points) to 61 s (36 atoms, 12 k-points, cell with vacuum) on 4 vCPUs, summing to 3.0 min.", "r²SCAN single point with band energies, 3 runs (cell with vacuum): from 54 s (36 atoms, 16 k-points, bands at 38 k-points) to 2.2 min (96 atoms, 8 k-points, bands at 18 k-points) on 16 vCPUs (AMD EPYC), summing to 4.2 min.", "r²SCAN single point with band energies, 2 runs (12 atoms, bands at 1 k-point): 8 s (36 k-points) and 11 s (54 k-points) on 4 vCPUs (AMD EPYC).", "HSE06 single point with band energies (12 atoms, 36 k-points, bands at 3 k-points): 19 s on 16 vCPUs (AMD EPYC).", "HSE06 single point, 3 runs (cell with vacuum): from 2.9 min (24 atoms, 9 k-points) to 2.2 h (60 atoms, 6 k-points) on 16 vCPUs (AMD EPYC), summing to 2.3 h.", "Together these used 44 vCPU-hours.", "These runs were for 3 cuts of its faces together."]}}